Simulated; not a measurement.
{"material": "amorphous Hf₇₃La₂₁Ti₆ oxide", "nominal_atomic_percent": {"Hf": 25.22, "La": 7.25, "O": 65.46, "Ti": 2.07}, "how_its_cells_were_made": "The learned potential PET-MAD-S 1.6 cooled 6 melts of about 100 atoms (starting temperature 4200 to 4500 K) at 93 to 99 K/ps, with its pressure corrected to DFT's, to 45% of their starting temperature, and then to 300 K in a few ps. VASP, in r²SCAN+rVV10 without spin, then relaxed each glass's atoms and volume at 0 K. Springs kept the hot anions from pairing. So fast a quench leaves more disorder than a real glass has, and the composition may really crystallise or unmix.", "cell": "Number 1 of 6. One cell's values scatter about the glass's.", "atoms_in_the_cell": {"Hf": 25, "La": 8, "O": 66, "Ti": 2}, "structure": {"method": "A learned potential's quench, last relaxed in r²SCAN+rVV10 by our DFT code.", "cubic_cell_side_angstrom": 11.053, "positions_angstrom": {"Hf": [[1.91, 5.79, 6.76], [5.48, 10.25, 11.02], [7.94, 0.96, 9.71], [0.75, 1.49, 3.18], [1.73, 10.63, 6.5], [5.66, 0.36, 3.6], [10.82, 9.7, 1.74], [1.3, 4.54, 3.61], [9.4, 6.44, 2.95], [10.16, 9.28, 8.19], [2.96, 0.85, 0.62], [2.94, 2.64, 5.99], [5.12, 5.76, 5.83], [10.41, 3.4, 0.92], [8.13, 8.56, 0.11], [6.22, 2.09, 6.19], [2.63, 9.66, 3.5], [7.48, 3.89, 3.45], [0.32, 8.05, 5.17], [7.36, 4.94, 0.12], [2.32, 7.77, 0.4], [4.26, 3.47, 3.13], [8.67, 0.88, 1.94], [9.98, 3.49, 5.82], [5.89, 3.56, 8.65]], "La": [[2.6, 4.3, 10.9], [8.88, 11.0, 5.49], [5.24, 9.05, 6.31], [10.76, 5.86, 9.47], [5.03, 6.79, 9.23], [5.25, 6.9, 2.23], [0.18, 1.77, 8.89], [8.47, 6.54, 6.67]], "O": [[9.49, 7.59, 4.6], [10.78, 5.15, 2.45], [7.86, 2.54, 5.0], [5.77, 4.24, 1.32], [0.24, 7.26, 7.15], [8.82, 4.98, 4.61], [7.25, 10.04, 9.97], [6.94, 6.89, 11.04], [2.58, 7.9, 9.36], [6.79, 2.96, 10.42], [3.42, 4.59, 5.71], [1.74, 10.98, 2.04], [1.72, 5.08, 8.51], [1.14, 6.26, 4.74], [3.11, 5.05, 2.73], [5.32, 7.28, 4.57], [0.75, 9.07, 0.24], [2.23, 8.89, 5.36], [10.18, 0.09, 3.42], [7.57, 10.98, 3.33], [9.4, 8.01, 9.58], [6.41, 0.13, 5.7], [4.52, 2.48, 7.29], [7.02, 0.82, 0.65], [9.3, 5.01, 0.15], [1.21, 3.16, 1.83], [1.03, 3.95, 5.9], [0.68, 8.74, 3.26], [4.83, 1.16, 10.53], [4.91, 9.2, 9.24], [4.65, 0.1, 1.86], [10.02, 1.73, 6.61], [6.99, 5.17, 9.16], [3.98, 6.57, 0.26], [4.65, 1.96, 4.74], [6.26, 7.0, 7.05], [8.52, 2.98, 1.96], [5.67, 4.63, 4.05], [9.33, 2.09, 10.48], [9.48, 11.05, 8.75], [9.46, 7.99, 1.65], [2.45, 2.77, 3.93], [10.63, 1.37, 1.45], [3.83, 2.59, 1.33], [6.09, 2.25, 2.74], [3.21, 8.27, 2.19], [8.63, 8.95, 6.97], [4.36, 4.47, 9.37], [1.11, 10.15, 8.47], [0.34, 3.71, 10.29], [9.11, 10.33, 0.79], [2.05, 1.68, 10.24], [7.66, 5.7, 2.35], [6.31, 4.23, 6.69], [10.76, 2.97, 3.98], [3.48, 10.19, 7.36], [6.34, 8.98, 1.22], [9.74, 4.72, 7.39], [3.7, 6.76, 6.98], [10.91, 9.84, 6.18], [1.81, 1.5, 7.11], [1.85, 0.35, 4.6], [7.05, 1.78, 8.05], [3.28, 10.02, 10.91], [1.22, 6.2, 0.25], [4.46, 9.96, 4.26]], "Ti": [[5.73, 2.28, 0.78], [2.99, 9.59, 9.09]]}}, "density": {"method": "The volume that VASP's r²SCAN+rVV10 gave after the learned potential's quench.", "known_error": "It was 4% from the measured density (root mean square) in 45 oxide glasses and dense films.", "g_per_cm3": 8.27}, "thermal_conductivity": {"method": "Calculated by the harmonic theory of Allen and Feldman, in r²SCAN+rVV10 without spin, by our plane-wave PAW DFT code. That relaxed the cell's atoms again at its volume, to 0.003 eV/Å, and found its force constants by perturbation theory, at 500 eV and Γ. They were interpolated to 4×4×4 wavevectors, with the long-ranged forces of the Born charges. A mode's diffusivity sums its couplings to the others by the heat flux, and we gave that sum's delta function a Gaussian's standard deviation of 1.1 meV, which is four spacings of the lower half of the modes. The modes have Bose–Einstein statistics, and the structure is frozen at every temperature. Anharmonicity, the long free paths of sound waves, any electrons' heat and a film's interfaces are left out.", "known_error": "It usually reads low, and it failed its check on films. For about 55 bulk oxide glasses at room temperature, it gave a median 0.8 of the measured value, and 0.65 to 1.1 for eight in ten. About a quarter of those were measured as diffusivities, which we multiplied by our own heat capacities. For 19 oxide and nitride films the median was 0.8 too, but that range was 0.5 to 1.6, and it predicted the changes between one laboratory's films no better than assuming none. In–Zn and In–Ga–Zn oxides read 0.45 to 0.75, and no oxide of Hf or Zr could be checked. Other temperatures are nearly unchecked, and the cold values can be much lower still, as Si₃N₄'s was at 100 K.", "at_300_k_w_per_m_k": 0.75, "along_x_y_and_z_at_300_k_w_per_m_k": [0.766, 0.754, 0.732], "by_temperature_w_per_m_k": {"100 K": 0.376, "150 K": 0.514, "200 K": 0.619, "250 K": 0.696, "300 K": 0.75, "400 K": 0.819, "500 K": 0.857, "600 K": 0.879}}, "dielectric_response": {"method": "Perturbation theory in r²SCAN+rVV10 by our DFT code, on a shifted 2×2×2 mesh, with the ions' part from the harmonic modes at Γ. One soft mode can dominate that part in a cell.", "known_error": "These weren't themselves checked against measurements. In 356 oxide cells both constants were a median 2% above those of a method in VASP, whose static constant erred by about 25% against measured oxides. That one was 1.6 to 1.8 times too high for five of nine films with much La or Zr, and only 0.4 to 0.6 of the four highest measured constants, those of Nb₂O₅, SrTa₂O₆, LaLuO₃ and a bismuth borate.", "electronic_dielectric_constant": 4.3, "static_dielectric_constant": 20.9, "mean_born_charges_e": {"Hf": 4.82, "La": 4.34, "O": -2.48, "Ti": 4.4}}, "run_times": ["r²SCAN+rVV10 relaxation, perturbation theory with a field and Allen–Feldman sums in our DFT code (101 atoms): 772 s on 16 vCPUs (AMD EPYC)."]}